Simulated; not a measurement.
{"material": "amorphous SiO₂/largely crystalline HfO₂ with an oxide layer of 75% Zr and 25% Gd", "family": "dipole layers between amorphous silica and largely crystalline hafnia", "design": {"dopant": "Gd", "codopant": "Zr", "share": 75}, "added_cations_1e14_per_cm2": {"Gd": 1.81, "Zr": 5.44}, "method": "Learned potentials made this structure. NEP89 quenched the two films, and PET-MAD relaxed them, and then, with every mass set to 25 u, melted the middle of the stack at 5000 K, held it at 3200 K for 4.5 ps, cooled it to 1400 K in 9 ps and then to 100 K, and relaxed it. r²SCAN in VASP at 420 eV (PAW, Γ point, dipole correction) then relaxed it for up to 12 steps, towards 0.12 eV/Å. Atoms tagged 0 stayed where the potentials put them, and those tagged 2 moved as one body. A threshold shift is the vacuum step of a blank, which is the same stack with a layer of HfO₂, less this stack's. The learned potential is poor for open 4f shells, so it melted Y in place of Gd, and only the DFT relaxation tells the two apart. There Gd is trivalent, with its 4f electrons held in the core, so their levels are left out of the gap. Our DFT code has no PAW file of Eu, Gd or Yb with 4f in the core, so VASP calculated these cells. The undoped ones are our DFT code's.", "check_against_measurements": "This method missed its check: for six elements, differences between mean shifts were 0.32 V off, where 0.25 was allowed and predicting no change gives 0.44. That supports a large change's direction, and not its size. The other quantities are unchecked. Measured with Gd alone, in other stacks: about −0.35 V from a cap of unknown dose, though +0.11 V without the gate's silicon overlayer (Caraveo-Frescas et al., Applied Physics Letters, 2012). No measured shift was compared for Zr.", "limits": "There is no silicon channel, gate metal or fixed charge, and the layer was put at the interface by hand. The potentials have no explicit long-range electrostatics. PET-MAD's energies favour large dipoles more than r²SCAN's do, so it probably exaggerates differences between layers. The slab's free faces can set its gap. The melt's height is fixed by an assumed volume for each oxide, which the added thickness mostly repeats.", "note": "This is one small glass. Its step scatters from glass to glass by 0.6 to 1.2 V, depending on the layer, so only the mean of many is a prediction. A state's shares are of its weight inside VASP's PAW spheres, and another division would give other shares.", "zero_of_the_shifts": "The blank only adds HfO₂ to HfO₂, which should shift nothing, yet its vacuum step lies 0.26 ± 0.05 V from that of the stack with no layer, for an unknown cause. So the zero of these shifts is unsure by about that much, and those from the blank were mostly more negative than the measured ones. This layer's mean shift is negative from the blank and positive from the stack with no layer, so the calculation doesn't show which way it moves a threshold.", "threshold_shift_of_all_cells_V": {"mean": -0.094, "standard_error": 0.072, "cells": 128, "mean_from_the_stack_with_no_layer": 0.171}, "r2SCAN": {"vacuum_step_hafnia_less_silica_eV": -1.116, "slab_gap_eV": 4.218, "highest_filled_state_shares": {"O": 0.95, "Si": 0.0, "Hf": 0.02, "Zr": 0.02, "Gd": 0.01}, "lowest_empty_state_shares": {"O": 0.11, "Si": 0.01, "Hf": 0.04, "Zr": 0.84, "Gd": 0.0}, "threshold_shift_V": -0.587, "largest_force_left_eV_per_angstrom": 0.229, "dopants": {"Gd": {"effective_coordination_number": 5.99, "oxygen_bond_angstrom": 2.305, "share_of_its_oxygens_on_Si": 0.23, "share_of_its_oxygens_on_Hf": 0.69}, "Zr": {"effective_coordination_number": 5.15, "oxygen_bond_angstrom": 2.073, "share_of_its_oxygens_on_Si": 0.48, "share_of_its_oxygens_on_Hf": 0.35}}, "Si_O_Si_bridges": 42, "oxygens_on_one_Si": 12, "O_O_bonds": 0}, "structure_from_the_learned_potentials": {"cell_angstrom": [10.5, 10.5, 29.0], "elements": "O O O O O Si Si Si Si O Si Si O O O O O O O O Si Si O O Si Si O O O O Si O O Si Si O O Si O O Si Si Si Si O Si O O O O O O Si Si O O O Si O O O O O Si O O O O O Si O O Hf O Hf Hf Hf Hf O O O O O O O O O O O Hf O O O O O O O O O O O O O O Hf Hf Hf O O O O O Hf Hf Hf O O O O O Hf Hf Hf Hf Hf Hf O Hf O Hf Hf O O O O O Hf Hf O O Hf O O O O O O Zr O O O O Zr O O O Zr O O Zr O O Zr Gd Gd O Zr", "tags": "01101001111001001110010101100011110000111111101110000111000000000011100122111121112121122122212112121221121221212121121212212222112211112122211211111111111111111111111", "positions_angstrom": [[1.5, 6.109, 8.721], [0.036, 1.759, 11.669], [9.271, 10.171, 12.568], [9.453, 1.032, 5.394], [10.189, 4.61, 12.253], [4.208, 8.184, 6.4], [9.647, 2.476, 6.189], [10.259, 6.536, 14.304], [0.829, 7.903, 11.885], [3.742, 9.625, 10.826], [7.092, 4.296, 9.652], [3.072, 6.487, 8.588], [7.533, 4.379, 8.091], [5.568, 2.622, 12.732], [8.498, 3.562, 5.776], [2.8, 2.696, 7.714], [2.196, 1.554, 10.007], [0.565, 3.671, 9.987], [4.576, 4.887, 11.856], [9.347, 2.106, 7.752], [7.524, 4.675, 6.504], [9.876, 4.559, 10.701], [7.769, 8.031, 7.833], [2.015, 3.098, 12.236], [6.704, 9.218, 7.863], [0.172, 6.93, 9.101], [10.131, 7.335, 12.837], [3.265, 4.152, 5.629], [8.193, 6.123, 6.12], [9.105, 8.671, 5.593], [1.279, 2.548, 10.917], [6.791, 4.797, 13.464], [9.133, 0.471, 9.908], [6.381, 2.041, 11.435], [9.963, 10.041, 5.906], [0.976, 9.902, 5.386], [5.645, 8.907, 6.678], [2.952, 1.328, 8.578], [5.754, 0.59, 11.129], [5.105, 7.247, 12.189], [5.331, 4.165, 13.127], [5.058, 6.182, 10.95], [9.186, 0.848, 11.5], [7.915, 4.51, 14.639], [9.687, 5.949, 9.886], [2.338, 2.895, 6.157], [7.901, 1.771, 11.87], [3.823, 6.609, 10.009], [6.354, 5.692, 10.101], [3.351, 7.867, 7.753], [0.69, 3.065, 6.025], [9.98, 10.101, 7.528], [4.397, 5.188, 6.267], [4.965, 10.243, 9.996], [5.899, 9.139, 9.283], [4.247, 4.686, 14.248], [5.934, 4.643, 6.064], [2.359, 10.478, 6.002], [3.961, 5.355, 7.836], [3.424, 9.337, 5.58], [2.252, 0.192, 7.634], [2.692, 1.472, 5.407], [4.458, 0.77, 8.842], [8.807, 7.499, 6.726], [10.143, 7.243, 7.59], [4.354, 6.725, 5.653], [0.533, 8.043, 10.276], [8.416, 3.935, 10.471], [6.165, 3.027, 10.139], [9.003, 0.622, 8.31], [7.481, 0.161, 7.88], [1.765, 8.445, 17.851], [3.98, 4.961, 23.185], [5.13, 3.21, 23.61], [8.284, 8.541, 19.435], [5.648, 3.257, 17.918], [3.004, 8.672, 16.167], [0.398, 10.224, 18.198], [10.38, 3.22, 23.614], [1.567, 10.168, 19.877], [1.8, 4.823, 17.789], [1.639, 3.246, 19.952], [2.688, 3.218, 23.56], [3.585, 8.648, 14.082], [5.45, 4.962, 21.796], [9.44, 3.128, 19.753], [6.85, 6.773, 20.025], [5.449, 8.463, 21.793], [10.376, 10.219, 23.608], [5.441, 10.062, 18.15], [7.934, 10.218, 23.559], [7.976, 8.467, 21.602], [5.451, 1.465, 21.791], [7.133, 1.628, 17.669], [2.685, 10.215, 23.556], [9.396, 10.354, 19.643], [6.86, 3.168, 19.868], [2.729, 1.47, 21.601], [7.13, 3.752, 15.853], [2.727, 8.469, 21.596], [0.912, 5.376, 14.442], [5.127, 10.214, 23.606], [5.125, 6.712, 23.608], [0.416, 1.363, 14.5], [5.678, 6.701, 18.425], [1.315, 10.22, 22.083], [3.176, 1.51, 19.537], [7.978, 4.966, 21.604], [10.376, 6.716, 23.61], [1.584, 6.683, 19.877], [7.933, 6.72, 23.559], [4.171, 6.686, 19.815], [6.569, 3.214, 22.084], [8.168, 1.499, 19.45], [1.318, 3.22, 22.085], [4.078, 10.019, 19.635], [4.298, 8.212, 17.783], [7.98, 1.469, 21.603], [6.833, 10.272, 19.833], [7.937, 3.217, 23.561], [2.994, 5.013, 19.49], [3.978, 8.463, 23.182], [9.228, 8.467, 23.187], [8.309, 4.916, 19.476], [6.564, 6.714, 22.084], [9.231, 4.966, 23.188], [2.684, 6.719, 23.552], [3.983, 1.464, 23.184], [9.279, 6.718, 19.505], [0.409, 3.213, 18.336], [6.566, 10.215, 22.084], [0.199, 8.469, 21.797], [4.112, 10.349, 16.456], [3.221, 6.679, 15.561], [9.853, 1.546, 17.683], [4.148, 3.382, 19.53], [9.232, 1.469, 23.188], [2.921, 8.332, 19.53], [0.201, 1.472, 21.797], [2.729, 4.964, 21.599], [1.314, 6.718, 22.081], [0.167, 7.772, 15.3], [4.379, 5.173, 17.711], [0.199, 4.968, 21.795], [1.48, 10.084, 15.969], [8.795, 5.9, 14.762], [6.851, 5.061, 18.109], [3.134, 4.636, 16.093], [3.274, 1.002, 13.889], [9.052, 3.353, 14.331], [4.169, 2.899, 16.434], [9.665, 8.677, 17.884], [10.24, 9.905, 14.37], [2.13, 6.972, 12.209], [9.673, 4.72, 17.833], [6.813, 8.415, 17.993], [0.564, 3.377, 13.677], [1.762, 3.238, 15.509], [8.7, 10.315, 15.387], [3.599, 6.643, 13.44], [4.857, 1.442, 18.459], [1.265, 9.372, 12.532], [3.158, 9.996, 12.679], [0.193, 6.733, 17.825], [8.502, 1.849, 15.903], [1.917, 1.533, 17.924], [2.611, 1.373, 15.723]]}, "structure_after_r2SCAN": {"cell_angstrom": [10.5, 10.5, 29.0], "elements": "O O O O O Si Si Si Si O Si Si O O O O O O O O Si Si O O Si Si O O O O Si O O Si Si O O Si O O Si Si Si Si O Si O O O O O O Si Si O O O Si O O O O O Si O O O O O Si O O Hf O Hf Hf Hf Hf O O O O O O O O O O O Hf O O O O O O O O O O O O O O Hf Hf Hf O O O O O Hf Hf Hf O O O O O Hf Hf Hf Hf Hf Hf O Hf O Hf Hf O O O O O Hf Hf O O Hf O O O O O O Zr O O O O Zr O O O Zr O O Zr O O Zr Gd Gd O Zr", "tags": "01101001111001001110010101100011110000111111101110000111000000000011100122111121112121122122212112121221121221212121121212212222112211112122211211111111111111111111111", "positions_angstrom": [[1.5, 6.109, 8.721], [-0.016, 1.765, 11.611], [9.298, 10.066, 12.452], [9.453, 1.032, 5.394], [10.217, 4.668, 12.196], [4.208, 8.184, 6.4], [9.647, 2.476, 6.189], [10.173, 6.557, 14.268], [0.823, 7.908, 11.854], [3.646, 9.52, 10.692], [7.115, 4.231, 9.638], [3.072, 6.487, 8.588], [7.533, 4.379, 8.091], [5.563, 2.662, 12.698], [8.498, 3.562, 5.776], [2.8, 2.696, 7.714], [2.199, 1.542, 10.017], [0.548, 3.653, 9.927], [4.598, 4.894, 11.701], [9.347, 2.106, 7.752], [7.524, 4.675, 6.504], [9.873, 4.549, 10.656], [7.769, 8.031, 7.833], [1.96, 3.118, 12.206], [6.704, 9.218, 7.863], [0.16, 6.918, 9.09], [10.124, 7.351, 12.805], [3.265, 4.152, 5.629], [8.193, 6.123, 6.12], [9.105, 8.671, 5.593], [1.247, 2.548, 10.888], [6.737, 4.875, 13.386], [9.122, 0.44, 9.886], [6.319, 1.982, 11.421], [9.963, 10.041, 5.906], [0.976, 9.902, 5.386], [5.645, 8.907, 6.678], [2.952, 1.328, 8.578], [5.537, 0.575, 11.2], [5.254, 7.268, 12.054], [5.307, 4.216, 13.009], [5.133, 6.195, 10.843], [9.171, 0.798, 11.468], [7.837, 4.59, 14.574], [9.653, 5.919, 9.824], [2.338, 2.895, 6.157], [7.821, 1.627, 11.854], [3.862, 6.642, 9.973], [6.413, 5.654, 10.026], [3.351, 7.867, 7.753], [0.69, 3.065, 6.025], [9.98, 10.101, 7.528], [4.397, 5.188, 6.267], [4.907, 10.192, 9.973], [5.925, 9.146, 9.298], [4.212, 4.804, 14.072], [5.934, 4.643, 6.064], [2.359, 10.478, 6.002], [3.961, 5.355, 7.836], [3.424, 9.337, 5.58], [2.252, 0.192, 7.634], [2.692, 1.472, 5.407], [4.458, 0.77, 8.842], [8.807, 7.499, 6.726], [10.143, 7.243, 7.59], [4.354, 6.725, 5.653], [0.492, 8.036, 10.255], [8.426, 3.867, 10.478], [6.184, 2.948, 10.097], [9.003, 0.622, 8.31], [7.481, 0.161, 7.88], [1.929, 8.688, 17.574], [4.171, 5.11, 22.862], [5.321, 3.359, 23.287], [8.436, 8.668, 19.145], [5.822, 3.414, 17.59], [3.177, 8.828, 15.914], [0.54, 10.384, 18.006], [10.571, 3.369, 23.291], [1.75, 10.311, 19.624], [1.899, 4.944, 17.556], [1.797, 3.371, 19.631], [2.879, 3.367, 23.238], [3.746, 8.783, 13.842], [5.642, 5.11, 21.473], [9.601, 3.269, 19.463], [7.016, 6.936, 19.716], [5.64, 8.612, 21.47], [10.568, 10.368, 23.286], [5.664, 10.281, 17.88], [8.126, 10.366, 23.236], [8.168, 8.616, 21.279], [5.642, 1.614, 21.468], [7.203, 1.53, 17.432], [2.876, 10.364, 23.233], [9.569, 10.492, 19.428], [7.039, 3.285, 19.506], [2.92, 1.619, 21.278], [7.036, 3.778, 15.76], [2.918, 8.618, 21.274], [0.766, 5.361, 14.503], [5.318, 10.363, 23.283], [5.316, 6.861, 23.286], [0.018, 1.431, 14.377], [5.818, 6.87, 18.133], [1.506, 10.369, 21.76], [3.332, 1.68, 19.243], [8.169, 5.115, 21.281], [10.567, 6.865, 23.287], [1.778, 6.856, 19.565], [8.124, 6.869, 23.236], [4.343, 6.837, 19.515], [6.76, 3.363, 21.761], [8.344, 1.617, 19.159], [1.51, 3.369, 21.762], [4.255, 10.199, 19.315], [4.464, 8.369, 17.489], [8.171, 1.618, 21.28], [7.004, 10.418, 19.573], [8.128, 3.366, 23.238], [3.159, 5.172, 19.198], [4.169, 8.612, 22.859], [9.419, 8.616, 22.864], [8.463, 5.054, 19.159], [6.756, 6.862, 21.762], [9.422, 5.115, 22.865], [2.875, 6.868, 23.229], [4.174, 1.612, 22.862], [9.419, 6.846, 19.181], [0.523, 3.332, 18.033], [6.757, 10.364, 21.761], [0.391, 8.618, 21.474], [4.349, 10.48, 16.147], [3.201, 6.827, 15.334], [9.933, 1.65, 17.456], [4.306, 3.555, 19.229], [9.423, 1.618, 22.865], [3.113, 8.506, 19.228], [0.392, 1.621, 21.475], [2.92, 5.112, 21.276], [1.505, 6.866, 21.758], [0.11, 7.794, 15.246], [4.489, 5.346, 17.387], [0.39, 5.117, 21.472], [1.69, 10.199, 15.551], [8.673, 6.001, 14.715], [6.966, 5.225, 17.846], [3.128, 4.765, 15.878], [3.299, 1.193, 13.666], [8.96, 3.475, 14.203], [4.269, 3.063, 16.162], [9.822, 8.855, 17.653], [10.251, 9.884, 14.266], [2.116, 6.955, 12.151], [9.782, 4.824, 17.529], [6.966, 8.574, 17.726], [0.493, 3.393, 13.642], [1.8, 3.222, 15.37], [8.652, 10.165, 15.244], [3.695, 6.78, 13.263], [4.941, 1.627, 18.104], [1.289, 9.372, 12.484], [3.144, 10.142, 12.521], [0.354, 6.882, 17.502], [8.528, 1.757, 15.615], [2.036, 1.595, 17.661], [2.956, 1.499, 15.59]]}, "run_times": ["melt and quench of 2 cells with the learned potential PET-MAD, 64 runs (167 atoms): 2,199 to 8,080 s each on 4 vCPUs (AMD EPYC, Intel Xeon).", "r²SCAN relaxation in VASP, 128 runs (167 atoms): 835 to 5,429 s each on 16 vCPUs (AMD EPYC, Intel Xeon).", "HSE06 single point in VASP, 4 runs (167 atoms): 1,705 to 3,071 s each on 16 vCPUs (AMD EPYC, Intel Xeon)."]}